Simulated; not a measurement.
{"material": "amorphous TiO₂ on 3C-SiC", "family": "amorphous insulators on silicon, germanium and other cubic channels", "design": {"channel": "3C-SiC", "host": "Ti", "guest": null, "share": 0.4, "nitrogen": 0}, "what": "one periodic stack of amorphous TiO₂ and 3C-SiC(001), with two interfaces", "formula": "Ti28C60O76Si70", "method": "A stack is periodic, with two abrupt interfaces on 3C-SiC(001), and has no native oxide, interlayer, hydrogen or fixed charge. Both of the channel's faces end in Si. The insulator has just enough extra anions to take the electrons of the faces' cut bonds. The insulator was melted and quenched between the faces by the learned potential PET-MAD, with every mass set to 25 u, under restraints that keep the channel whole, its back bonds free of anions, the anions apart and the film unpolarised. Then r²SCAN relaxed it for up to about eight steps at one k-point, with the channel's inner planes held, and lined up the two sides by the potentials at their atoms. The insulator's edges are medians over 6 cells of the glass alone, which PET-MAD quenched and r²SCAN relaxed. They are from PBE0 with 1/ε∞ of exact exchange, in one snapshot of PET-MAD's zero-point and 300 K vibrations. The channel's edges are HSE06's at r²SCAN's lattice, with the valence edge raised as spin–orbit coupling raises r²SCAN's. The code is our DFT code, but for the channel's lattice and spin–orbit shift and the glass's ε∞, which are VASP's.", "check_against_measurements": {"summary": "This method failed its check, against internal photoemission from one group on 12 channels and photoemission from seven groups on silicon. Between channels, a change in the insulator's conduction edge over the channel's valence edge was 0.68 eV off (root mean square), where 0.5 was allowed and predicting no change gives 0.70. A change of insulator was 0.69 eV off for electrons, against 0.64, and 0.87 for holes, against 0.92. Without silica, both were about twice as far off as predicting no change. Against internal photoemission, the conduction edges of insulators other than silica lay 0.5 eV too low on silicon, on average, and 0.5 eV too high on germanium. Barriers for holes were 0.7 eV too high on average, and Al₂O₃'s and HfO₂'s on silicon 0.9 to 2.3 eV too high. Nine of the alloy channels weren't compared, SiGe among them. The channel's gap, which the barrier for electrons subtracts, is unchecked, as are the density, the permittivity and the bonds.", "properties": {}}, "caveats": ["The potential feels no long-range field, and it sets where the ions near the interface end up, and so the interface's dipole. Melting eight pairs again in r²SCAN moved their mean barriers by up to 0.7 eV, and the standard errors leave that out.", "A stack has a gap if r²SCAN gives it over 0.3 eV at its one k-point. The others are averaged in, and the mean is unsound if they are the majority.", "By our own rule, a cell is partly crystallised if its cations' strongest Bragg peak is over half a perfect crystal's. Glassy ones have 0.15 to 0.4 of it, and some lie between.", "The hybrid's gaps of these glasses can miss those of real films by about 2 eV either way. Silica's is 9.9 eV against a measured 8.9 (Afanas'ev and Stesmans, 2000)."], "this_stack": {"electron_barrier_ev": 0.897, "hole_barrier_ev": 1.541, "r2scan_gap_at_one_k_point_ev": 2.159}, "mean_of_all_stacks": {"electron_barrier_ev": 0.637, "hole_barrier_ev": 1.802, "percent_with_a_gap": 90.0}, "partly_crystallised": false, "strongest_bragg_peak_of_the_cations": 0.25, "mean_atom_of_the_channel_faces": {"bonds_to_insulator_anions": 2.0, "bonds_to_insulator_cations": 0.05, "bonds_along_the_face": 0.0, "share_with_under_four_bonds": 0.0}, "largest_force_left_ev_angstrom": 0.075, "quench_ps": 13.8, "structure_from_learned_potential": {"lattice_angstrom": [[8.708, 4.354, 0.0], [-4.354, 8.708, 0.0], [0.0, 0.0, 32.879]], "sites_fractional": [["Si", 0.961, 0.9939, 0.3999], ["Si", 0.3278, 0.1202, 0.4038], ["Si", 0.1736, 0.4082, 0.401], ["Si", 0.5336, 0.4994, 0.4044], ["Si", 0.3969, 0.8003, 0.3962], ["Si", 0.6819, 0.8925, 0.3935], ["Si", 0.6146, 0.2013, 0.3943], ["Si", 0.8937, 0.2974, 0.3948], ["Si", 0.8142, 0.6061, 0.3932], ["Si", 0.0978, 0.7034, 0.3941], ["C", 0.2528, 0.2588, 0.3689], ["C", 0.3464, 0.9576, 0.3671], ["C", 0.45, 0.6427, 0.3676], ["C", 0.5564, 0.3547, 0.3652], ["C", 0.6493, 0.0485, 0.3618], ["C", 0.7486, 0.7497, 0.3614], ["C", 0.8527, 0.4497, 0.3624], ["C", 0.945, 0.1457, 0.3641], ["C", 0.0443, 0.857, 0.3656], ["C", 0.1459, 0.5515, 0.363], ["Si", 0.1019, 0.1987, 0.3331], ["Si", 0.1978, 0.9055, 0.3327], ["Si", 0.3011, 0.5967, 0.3322], ["Si", 0.401, 0.3049, 0.3329], ["Si", 0.4965, 0.0014, 0.3309], ["Si", 0.5973, 0.6964, 0.331], ["Si", 0.7011, 0.4016, 0.3304], ["Si", 0.799, 0.0985, 0.3298], ["Si", 0.8987, 0.8018, 0.3302], ["Si", 0.0005, 0.4997, 0.3297], ["C", 0.15, 0.05, 0.298], ["C", 0.45, 0.15, 0.298], ["C", 0.35, 0.45, 0.298], ["C", 0.65, 0.55, 0.298], ["C", 0.55, 0.85, 0.298], ["C", 0.85, 0.95, 0.298], ["C", 0.75, 0.25, 0.298], ["C", 0.05, 0.35, 0.298], ["C", 0.95, 0.65, 0.298], ["C", 0.25, 0.75, 0.298], ["Si", 0.0, 0.0, 0.2649], ["Si", 0.3, 0.1, 0.2649], ["Si", 0.2, 0.4, 0.2649], ["Si", 0.5, 0.5, 0.2649], ["Si", 0.4, 0.8, 0.2649], ["Si", 0.7, 0.9, 0.2649], ["Si", 0.6, 0.2, 0.2649], ["Si", 0.9, 0.3, 0.2649], ["Si", 0.8, 0.6, 0.2649], ["Si", 0.1, 0.7, 0.2649], ["C", 0.25, 0.25, 0.2317], ["C", 0.35, 0.95, 0.2317], ["C", 0.45, 0.65, 0.2317], ["C", 0.55, 0.35, 0.2317], ["C", 0.65, 0.05, 0.2317], ["C", 0.75, 0.75, 0.2317], ["C", 0.85, 0.45, 0.2317], ["C", 0.95, 0.15, 0.2317], ["C", 0.05, 0.85, 0.2317], ["C", 0.15, 0.55, 0.2317], ["Si", 0.1, 0.2, 0.1986], ["Si", 0.2, 0.9, 0.1986], ["Si", 0.3, 0.6, 0.1986], ["Si", 0.4, 0.3, 0.1986], ["Si", 0.5, 1.0, 0.1986], ["Si", 0.6, 0.7, 0.1986], ["Si", 0.7, 0.4, 0.1986], ["Si", 0.8, 0.1, 0.1986], ["Si", 0.9, 0.8, 0.1986], ["Si", 1.0, 0.5, 0.1986], ["C", 0.15, 0.05, 0.1655], ["C", 0.45, 0.15, 0.1655], ["C", 0.35, 0.45, 0.1655], ["C", 0.65, 0.55, 0.1655], ["C", 0.55, 0.85, 0.1655], ["C", 0.85, 0.95, 0.1655], ["C", 0.75, 0.25, 0.1655], ["C", 0.05, 0.35, 0.1655], ["C", 0.95, 0.65, 0.1655], ["C", 0.25, 0.75, 0.1655], ["Si", 0.0, 0.0, 0.1324], ["Si", 0.3, 0.1, 0.1324], ["Si", 0.2, 0.4, 0.1324], ["Si", 0.5, 0.5, 0.1324], ["Si", 0.4, 0.8, 0.1324], ["Si", 0.7, 0.9, 0.1324], ["Si", 0.6, 0.2, 0.1324], ["Si", 0.9, 0.3, 0.1324], ["Si", 0.8, 0.6, 0.1324], ["Si", 0.1, 0.7, 0.1324], ["C", 0.25, 0.25, 0.0993], ["C", 0.35, 0.95, 0.0993], ["C", 0.45, 0.65, 0.0993], ["C", 0.55, 0.35, 0.0993], ["C", 0.65, 0.05, 0.0993], ["C", 0.75, 0.75, 0.0993], ["C", 0.85, 0.45, 0.0993], ["C", 0.95, 0.15, 0.0993], ["C", 0.05, 0.85, 0.0993], ["C", 0.15, 0.55, 0.0993], ["Si", 0.1019, 0.2044, 0.0654], ["Si", 0.1999, 0.9044, 0.067], ["Si", 0.297, 0.6019, 0.0672], ["Si", 0.3966, 0.3007, 0.0652], ["Si", 0.5039, 0.0001, 0.0656], ["Si", 0.6018, 0.6991, 0.0676], ["Si", 0.6993, 0.399, 0.0668], ["Si", 0.7946, 0.099, 0.0643], ["Si", 0.896, 0.8027, 0.0659], ["Si", 0.9998, 0.502, 0.0671], ["C", 0.152, 0.0545, 0.0311], ["C", 0.4533, 0.1506, 0.0314], ["C", 0.3409, 0.4541, 0.0322], ["C", 0.6502, 0.5499, 0.0351], ["C", 0.553, 0.8444, 0.0338], ["C", 0.8407, 0.9487, 0.0293], ["C", 0.7454, 0.2518, 0.0315], ["C", 0.0497, 0.3559, 0.0328], ["C", 0.9492, 0.652, 0.0348], ["C", 0.2483, 0.7548, 0.0352], ["Si", 0.9958, 0.006, 0.0002], ["Si", 0.3109, 0.0809, 0.999], ["Si", 0.1827, 0.4343, 0.9976], ["Si", 0.4949, 0.5127, 0.0037], ["Si", 0.4026, 0.7894, 0.004], ["Si", 0.6938, 0.8649, 0.9942], ["Si", 0.5909, 0.2321, 0.9962], ["Si", 0.9006, 0.2991, 0.0012], ["Si", 0.8048, 0.5866, 0.0028], ["Si", 0.0936, 0.7196, 0.0033], ["O", 0.0996, 0.0874, 0.596], ["O", 0.3384, 0.1529, 0.9556], ["Ti", 0.2674, 0.1654, 0.8597], ["Ti", 0.2167, 0.6382, 0.4778], ["Ti", 0.248, 0.092, 0.5616], ["O", 0.1784, 0.3522, 0.9555], ["O", 0.8746, 0.9209, 0.6329], ["Ti", 0.0773, 0.6302, 0.69], ["O", 0.956, 0.6509, 0.4177], ["O", 0.0033, 0.9722, 0.7605], ["O", 0.369, 0.1717, 0.5974], ["O", 0.0107, 0.7433, 0.8191], ["O", 0.5159, 0.7746, 0.6041], ["O", 0.449, 0.8222, 0.7154], ["O", 0.154, 0.4715, 0.6742], ["O", 0.1592, 0.4171, 0.5923], ["Ti", 0.9331, 0.761, 0.6163], ["O", 0.949, 0.1539, 0.9775], ["O", 0.9373, 0.4839, 0.7971], ["O", 0.1139, 0.0061, 0.5186], ["Ti", 0.7714, 0.5921, 0.5385], ["O", 0.1211, 0.7158, 0.6429], ["O", 0.1937, 0.6767, 0.7348], ["Ti", 0.4021, 0.7635, 0.5548], ["O", 0.8235, 0.1772, 0.5856], ["O", 0.7444, 0.63, 0.8443], ["O", 0.0021, 0.7971, 0.5672], ["O", 0.5419, 0.8475, 0.4193], ["O", 0.2457, 0.7525, 0.4195], ["O", 0.3568, 0.9255, 0.9772], ["Ti", 0.0794, 0.3816, 0.5421], ["O", 0.1105, 0.1823, 0.8891], ["O", 0.812, 0.7407, 0.5111], ["Ti", 0.4815, 0.0425, 0.9336], ["O", 0.6359, 0.6866, 0.6696], ["Ti", 0.3553, 0.7499, 0.7573], ["Ti", 0.0673, 0.8024, 0.7697], ["O", 0.8345, 0.0089, 0.5163], ["O", 0.2662, 0.6741, 0.5776], ["O", 0.9032, 0.5949, 0.6579], ["O", 0.4166, 0.0592, 0.8826], ["O", 0.19, 0.1501, 0.8099], ["O", 0.4845, 0.1516, 0.4203], ["O", 0.6791, 0.4278, 0.6269], ["O", 0.4159, 0.5304, 0.6325], ["O", 0.6796, 0.5689, 0.4191], ["O", 0.5409, 0.3811, 0.9777], ["Ti", 0.588, 0.5996, 0.6205], ["O", 0.8161, 0.9336, 0.4194], ["O", 0.7617, 0.7207, 0.9765], ["O", 0.0195, 0.0438, 0.4424], ["Ti", 0.4983, 0.8619, 0.6622], ["O", 0.1421, 0.5864, 0.9777], ["Ti", 0.1346, 0.3644, 0.9012], ["Ti", 0.947, 0.1021, 0.6257], ["O", 0.2435, 0.8633, 0.784], ["O", 0.1293, 0.5183, 0.5128], ["O", 0.0275, 0.0995, 0.6765], ["O", 0.3545, 0.9381, 0.5502], ["O", 0.6245, 0.2528, 0.5183], ["O", 0.4927, 0.4388, 0.4492], ["O", 0.8532, 0.4447, 0.9779], ["O", 0.6618, 0.4128, 0.7915], ["O", 0.2172, 0.243, 0.5264], ["Ti", 0.0971, 0.2687, 0.6857], ["O", 0.9521, 0.3073, 0.644], ["O", 0.9634, 0.2573, 0.5083], ["O", 0.4474, 0.6513, 0.9784], ["O", 0.3312, 0.9354, 0.6483], ["O", 0.0164, 0.496, 0.8819], ["Ti", 0.5776, 0.4215, 0.5013], ["O", 0.0367, 0.2857, 0.7389], ["O", 0.2903, 0.3473, 0.8708], ["O", 0.8732, 0.2025, 0.7958], ["Ti", 0.9279, 0.593, 0.841], ["O", 0.6909, 0.6782, 0.7567], ["Ti", 0.2379, 0.5535, 0.62], ["Ti", 0.8289, 0.3667, 0.7703], ["O", 0.4477, 0.6487, 0.796], ["O", 0.0829, 0.766, 0.4829], ["Ti", 0.7998, 0.1785, 0.5316], ["Ti", 0.9633, 0.8594, 0.5164], ["O", 0.0305, 0.3401, 0.4208], ["O", 0.2772, 0.2181, 0.6823], ["O", 0.2372, 0.4901, 0.4388], ["Ti", 0.8556, 0.4462, 0.6199], ["O", 0.3728, 0.6921, 0.501], ["O", 0.616, 0.1601, 0.9527], ["O", 0.0484, 0.8604, 0.9777], ["O", 0.9017, 0.4559, 0.5636], ["Ti", 0.1069, 0.1404, 0.4828], ["Ti", 0.3845, 0.1134, 0.6488], ["Ti", 0.0368, 0.145, 0.7774], ["O", 0.7934, 0.4483, 0.7191], ["Ti", 0.6255, 0.5938, 0.8013], ["O", 0.7459, 0.4761, 0.4937], ["Ti", 0.7729, 0.6274, 0.7094], ["O", 0.2561, 0.1288, 0.4475], ["O", 0.7782, 0.6574, 0.5957], ["O", 0.6125, 0.9105, 0.9534], ["O", 0.9417, 0.7117, 0.7262], ["O", 0.5787, 0.5589, 0.5479], ["O", 0.754, 0.2492, 0.4197], ["O", 0.5564, 0.0358, 0.663]]}, "structure_after_r2scan": {"lattice_angstrom": [[8.708, 4.354, 0.0], [-4.354, 8.708, 0.0], [0.0, 0.0, 32.879]], "sites_fractional": [["Si", 0.9648, 0.9875, 0.3992], ["Si", 0.3315, 0.1141, 0.4011], ["Si", 0.1794, 0.3998, 0.3978], ["Si", 0.5384, 0.4926, 0.4055], ["Si", 0.3991, 0.7972, 0.3959], ["Si", 0.6832, 0.8933, 0.3932], ["Si", 0.6166, 0.2001, 0.3934], ["Si", 0.8968, 0.298, 0.3946], ["Si", 0.815, 0.6066, 0.3932], ["Si", 0.1005, 0.7015, 0.3947], ["C", 0.254, 0.2526, 0.3672], ["C", 0.348, 0.9539, 0.3664], ["C", 0.4526, 0.6399, 0.3679], ["C", 0.5575, 0.3535, 0.3651], ["C", 0.6503, 0.0479, 0.3614], ["C", 0.7498, 0.7498, 0.3615], ["C", 0.8533, 0.45, 0.3626], ["C", 0.9481, 0.144, 0.3649], ["C", 0.0466, 0.8535, 0.365], ["C", 0.1474, 0.5495, 0.3632], ["Si", 0.1022, 0.1971, 0.3326], ["Si", 0.1986, 0.9038, 0.3322], ["Si", 0.3023, 0.5964, 0.3323], ["Si", 0.4026, 0.3038, 0.3324], ["Si", 0.4978, 0.0008, 0.3306], ["Si", 0.5984, 0.6957, 0.3314], ["Si", 0.7019, 0.4021, 0.3305], ["Si", 0.8005, 0.098, 0.33], ["Si", 0.8995, 0.8011, 0.3301], ["Si", 0.001, 0.5, 0.3299], ["C", 0.15, 0.05, 0.298], ["C", 0.45, 0.15, 0.298], ["C", 0.35, 0.45, 0.298], ["C", 0.65, 0.55, 0.298], ["C", 0.55, 0.85, 0.298], ["C", 0.85, 0.95, 0.298], ["C", 0.75, 0.25, 0.298], ["C", 0.05, 0.35, 0.298], ["C", 0.95, 0.65, 0.298], ["C", 0.25, 0.75, 0.298], ["Si", 0.0, 0.0, 0.2649], ["Si", 0.3, 0.1, 0.2649], ["Si", 0.2, 0.4, 0.2649], ["Si", 0.5, 0.5, 0.2649], ["Si", 0.4, 0.8, 0.2649], ["Si", 0.7, 0.9, 0.2649], ["Si", 0.6, 0.2, 0.2649], ["Si", 0.9, 0.3, 0.2649], ["Si", 0.8, 0.6, 0.2649], ["Si", 0.1, 0.7, 0.2649], ["C", 0.25, 0.25, 0.2317], ["C", 0.35, 0.95, 0.2317], ["C", 0.45, 0.65, 0.2317], ["C", 0.55, 0.35, 0.2317], ["C", 0.65, 0.05, 0.2317], ["C", 0.75, 0.75, 0.2317], ["C", 0.85, 0.45, 0.2317], ["C", 0.95, 0.15, 0.2317], ["C", 0.05, 0.85, 0.2317], ["C", 0.15, 0.55, 0.2317], ["Si", 0.1, 0.2, 0.1986], ["Si", 0.2, 0.9, 0.1986], ["Si", 0.3, 0.6, 0.1986], ["Si", 0.4, 0.3, 0.1986], ["Si", 0.5, 1.0, 0.1986], ["Si", 0.6, 0.7, 0.1986], ["Si", 0.7, 0.4, 0.1986], ["Si", 0.8, 0.1, 0.1986], ["Si", 0.9, 0.8, 0.1986], ["Si", 1.0, 0.5, 0.1986], ["C", 0.15, 0.05, 0.1655], ["C", 0.45, 0.15, 0.1655], ["C", 0.35, 0.45, 0.1655], ["C", 0.65, 0.55, 0.1655], ["C", 0.55, 0.85, 0.1655], ["C", 0.85, 0.95, 0.1655], ["C", 0.75, 0.25, 0.1655], ["C", 0.05, 0.35, 0.1655], ["C", 0.95, 0.65, 0.1655], ["C", 0.25, 0.75, 0.1655], ["Si", 0.0, 0.0, 0.1324], ["Si", 0.3, 0.1, 0.1324], ["Si", 0.2, 0.4, 0.1324], ["Si", 0.5, 0.5, 0.1324], ["Si", 0.4, 0.8, 0.1324], ["Si", 0.7, 0.9, 0.1324], ["Si", 0.6, 0.2, 0.1324], ["Si", 0.9, 0.3, 0.1324], ["Si", 0.8, 0.6, 0.1324], ["Si", 0.1, 0.7, 0.1324], ["C", 0.25, 0.25, 0.0993], ["C", 0.35, 0.95, 0.0993], ["C", 0.45, 0.65, 0.0993], ["C", 0.55, 0.35, 0.0993], ["C", 0.65, 0.05, 0.0993], ["C", 0.75, 0.75, 0.0993], ["C", 0.85, 0.45, 0.0993], ["C", 0.95, 0.15, 0.0993], ["C", 0.05, 0.85, 0.0993], ["C", 0.15, 0.55, 0.0993], ["Si", 0.1023, 0.2035, 0.0653], ["Si", 0.2005, 0.9036, 0.0667], ["Si", 0.2972, 0.6012, 0.0672], ["Si", 0.3972, 0.3001, 0.0652], ["Si", 0.5038, 0.9996, 0.0655], ["Si", 0.6023, 0.6982, 0.0676], ["Si", 0.6993, 0.3984, 0.0667], ["Si", 0.7952, 0.0985, 0.0644], ["Si", 0.8965, 0.8014, 0.0658], ["Si", 0.0003, 0.5013, 0.0671], ["C", 0.1528, 0.0537, 0.0308], ["C", 0.4529, 0.1501, 0.0313], ["C", 0.342, 0.4536, 0.0326], ["C", 0.6505, 0.5489, 0.0351], ["C", 0.554, 0.8436, 0.034], ["C", 0.8415, 0.9479, 0.0294], ["C", 0.7458, 0.251, 0.0317], ["C", 0.0502, 0.3549, 0.0328], ["C", 0.9499, 0.6507, 0.0349], ["C", 0.2484, 0.7535, 0.0351], ["Si", 0.9964, 0.0044, 0.0002], ["Si", 0.3116, 0.0805, 0.9985], ["Si", 0.1849, 0.4329, 0.9984], ["Si", 0.4958, 0.5105, 0.0037], ["Si", 0.4039, 0.7867, 0.0045], ["Si", 0.6966, 0.8622, 0.995], ["Si", 0.5921, 0.23, 0.9965], ["Si", 0.9004, 0.2983, 0.0015], ["Si", 0.8056, 0.5849, 0.0031], ["Si", 0.0942, 0.7169, 0.0032], ["O", 0.1443, 0.012, 0.5937], ["O", 0.3421, 0.145, 0.954], ["Ti", 0.2654, 0.1115, 0.864], ["Ti", 0.254, 0.5912, 0.4764], ["Ti", 0.2918, 0.0237, 0.5602], ["O", 0.1908, 0.3462, 0.957], ["O", 0.9285, 0.8523, 0.6351], ["Ti", 0.1183, 0.5484, 0.6874], ["O", 0.9564, 0.6528, 0.4175], ["O", 0.0259, 0.896, 0.7552], ["O", 0.4168, 0.1081, 0.5939], ["O", 0.0455, 0.6688, 0.8139], ["O", 0.5529, 0.7036, 0.6054], ["O", 0.4905, 0.7516, 0.7124], ["O", 0.2076, 0.3951, 0.6739], ["O", 0.1878, 0.3486, 0.5939], ["Ti", 0.9704, 0.6864, 0.6166], ["O", 0.9496, 0.1529, 0.9779], ["O", 0.9523, 0.4041, 0.7973], ["O", 0.162, 0.9395, 0.5153], ["Ti", 0.8145, 0.5496, 0.5385], ["O", 0.17, 0.6387, 0.6421], ["O", 0.2316, 0.6042, 0.7329], ["Ti", 0.4497, 0.6938, 0.553], ["O", 0.8904, 0.1523, 0.5889], ["O", 0.7684, 0.5761, 0.841], ["O", 0.0466, 0.7246, 0.5678], ["O", 0.543, 0.8477, 0.4188], ["O", 0.2508, 0.7458, 0.4199], ["O", 0.3611, 0.9235, 0.9777], ["Ti", 0.1261, 0.3268, 0.541], ["O", 0.116, 0.1398, 0.8964], ["O", 0.8434, 0.7032, 0.5127], ["Ti", 0.4884, 0.0317, 0.9351], ["O", 0.6797, 0.6095, 0.6688], ["Ti", 0.3885, 0.6882, 0.7538], ["Ti", 0.101, 0.731, 0.7651], ["O", 0.8827, 0.9656, 0.523], ["O", 0.3151, 0.5975, 0.5751], ["O", 0.9486, 0.5123, 0.6543], ["O", 0.4213, 0.0208, 0.8837], ["O", 0.1822, 0.0651, 0.8165], ["O", 0.4852, 0.1503, 0.4189], ["O", 0.733, 0.362, 0.6227], ["O", 0.4632, 0.4525, 0.63], ["O", 0.6815, 0.5699, 0.4197], ["O", 0.5407, 0.3784, 0.9777], ["Ti", 0.6345, 0.5293, 0.6196], ["O", 0.8161, 0.9386, 0.4189], ["O", 0.7641, 0.7188, 0.9768], ["O", 0.0346, 0.005, 0.443], ["Ti", 0.5424, 0.7935, 0.6595], ["O", 0.1417, 0.5828, 0.9777], ["Ti", 0.1473, 0.3221, 0.9035], ["Ti", 0.0098, 0.0291, 0.6302], ["O", 0.2741, 0.8063, 0.7773], ["O", 0.1936, 0.456, 0.5117], ["O", 0.1178, 0.0161, 0.6743], ["O", 0.3997, 0.8682, 0.5514], ["O", 0.676, 0.2124, 0.5178], ["O", 0.5208, 0.417, 0.4509], ["O", 0.8533, 0.4435, 0.9781], ["O", 0.6662, 0.346, 0.7923], ["O", 0.2502, 0.1802, 0.5278], ["Ti", 0.1721, 0.1933, 0.6869], ["O", 0.005, 0.2223, 0.6523], ["O", 0.9993, 0.2135, 0.5078], ["O", 0.4485, 0.6494, 0.9786], ["O", 0.3811, 0.879, 0.6463], ["O", 0.026, 0.4449, 0.8816], ["Ti", 0.6245, 0.3824, 0.4984], ["O", 0.1207, 0.1966, 0.7394], ["O", 0.2913, 0.2956, 0.869], ["O", 0.8863, 0.1268, 0.7845], ["Ti", 0.949, 0.5298, 0.8377], ["O", 0.7275, 0.5973, 0.7536], ["Ti", 0.2851, 0.4834, 0.6185], ["Ti", 0.8305, 0.2977, 0.7709], ["O", 0.4767, 0.5947, 0.7945], ["O", 0.1056, 0.6983, 0.4848], ["Ti", 0.8442, 0.1364, 0.534], ["Ti", 0.0063, 0.8046, 0.5195], ["O", 0.0358, 0.3425, 0.4196], ["O", 0.3554, 0.158, 0.681], ["O", 0.2713, 0.4668, 0.4332], ["Ti", 0.9099, 0.3361, 0.6157], ["O", 0.4113, 0.6492, 0.4981], ["O", 0.6197, 0.1549, 0.9536], ["O", 0.0489, 0.8585, 0.9779], ["O", 0.9472, 0.4118, 0.5631], ["Ti", 0.1318, 0.0854, 0.4833], ["Ti", 0.4485, 0.0511, 0.6451], ["Ti", 0.0597, 0.066, 0.775], ["O", 0.8276, 0.3639, 0.7179], ["Ti", 0.6502, 0.5315, 0.7995], ["O", 0.7911, 0.4417, 0.4914], ["Ti", 0.8142, 0.5446, 0.7072], ["O", 0.2621, 0.1145, 0.4454], ["O", 0.8071, 0.6185, 0.5944], ["O", 0.6183, 0.9044, 0.9533], ["O", 0.9803, 0.6298, 0.7233], ["O", 0.6181, 0.5117, 0.5453], ["O", 0.7561, 0.2482, 0.4191], ["O", 0.6148, 0.9628, 0.6582]]}, "definitions": "The barrier for holes is the channel's valence edge less the insulator's, and that for electrons is the insulator's conduction edge less the channel's. By our own rule, the glass's valence edge passes over one filled level for every 20 anions, which in oxides usually puts it 0.2 to 0.7 eV under the highest, and with nitrogen can put it further. Its conduction edge passes over up to as many empty levels that are spread over fewer than ten atoms.", "run_times": ["r²SCAN and HSE06 on the channel's crystal in our DFT code (8 atoms): 9 s on 16 vCPUs (AMD EPYC).", "melt, quench and vibrations of the glass with PET-MAD, 6 runs (105 atoms): 1,273 to 3,228 s each on 4 vCPUs (AMD EPYC, Intel Xeon).", "r²SCAN relaxation of the glass in our DFT code, 6 runs (105 atoms): 143 to 1,404 s each on 16 vCPUs (AMD EPYC, Intel Xeon).", "levels of the glass in our DFT code, once with HSE06 and twice with dielectric-dependent PBE0, 6 runs (105 atoms): 282 to 732 s each on 16 vCPUs (AMD EPYC).", "melt and quench of the insulator on the channel with PET-MAD, 10 runs (234 atoms): 1,028 to 2,105 s each on 16 vCPUs (AMD EPYC, Intel Xeon).", "r²SCAN relaxation of the stack in our DFT code, 10 runs (234 atoms): 140 to 451 s each on 16 vCPUs (Intel Xeon)."]}